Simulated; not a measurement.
{"material": "amorphous La₂Si₂O₇", "defect": "Nb in place of La", "method": "These results are calculated by density functional theory, in the hybrid HSE06 unless a key names another functional. The film is modelled by 6 periodic cells, with no surface, which were chosen from 8 for a low energy, a wide gap and few dangling bonds. First the learned potential PET-MAD-S 1.6 quenched them from the melt at about 70 K/ps, with springs to keep hot anions from pairing. r²SCAN then aged each by keeping whichever of over 100 local disturbances lowered it, and r²SCAN+rVV10 relaxed it to zero stress. Plain r²SCAN then relaxed its atoms once more. Each site is a random La atom of a cell. The film only relaxes about the defect, and isn't melted or annealed with it, so an impurity that was there during growth may be bonded otherwise. Our plane-wave PAW DFT code relaxed each charge at fixed volume and spin, first in r²SCAN (500 eV) from distorted starts and from the neighbouring charges' structures, and then in HSE06 (450 eV) from the best of those, at Γ. Spin–orbit coupling and zero-point motion are left out. Charged cells have Kumagai and Oba's correction, and vertical levels that of Gake et al., both in our own code, with the film's dielectric constants from perturbation theory in r²SCAN, at Γ in one to three of its cells.", "known_error": "In our tests, mostly on vacancies, H and main-group guests in oxides and nitrides, a site's thermodynamic level in HSE06 moved by 0.05 eV in VASP at the same structures (root mean square), by 0.2 in a cell four times as large, and by 0.2 with 60% more starts, which moved a mean of six sites by 0.1. Most hardly moved, and a few by 1 eV or more. Those starts moved HSE06's vertical levels by 0.4 eV, and formation energies in both HSE06 and r²SCAN by 0.2, apart from two sites in Si₃N₄. Where we compared them, HSE06's gaps of such cells lay from about 1.5 eV under measured ones (SiO₂ and AlN) to about 1 over (Nb₂O₅), so whether a level near an edge is in a real film's gap isn't settled.", "check_against_measurements": "In HSE06, eleven vertical levels in amorphous oxides were 0.9 eV from measured absorption, photoemission and detrapping energies (root mean square), which misses our bar of 0.6, though an absorption also has the attraction that these leave out. The error in a change was 1.2 eV, against 2.1 for predicting none. HSE06's thermodynamic levels in two silicate glasses failed against redox potentials in melts: under 80% of pairs were in order, and changes were worse than predicting none. A melt compensates each charge and these cells don't, and the errors follow the defect's charge, by about 1 eV for each unit.", "definitions": "A level is the Fermi level at which two relaxed charges are equal in energy, whatever barrier lies between them. A vertical level keeps the atoms of its first charge, and has no attraction between electron and hole. Each method's edges are its own highest filled and lowest empty levels of the same cell with nothing added. They can be tail states, and they and the film's own traps can lie on the miscoordinated atoms that a fast quench leaves. U is the level at which a charge gains an electron less that at which it loses one. It is given only at sites where every carrier is on or beside the defect, and the spin on the Nb changes in both steps with no bond between anions made or broken, so its mean needn't be the difference of the mean levels. A carrier counts as spread if under about half of it lies in a sphere of 15 atoms' volume. So small a cell can't hold a shallow, hydrogen-like state. A state with no unpaired electron is spin-restricted. Each method has its own state of each charge, which is the lowest that it found, except that one with a spread carrier has to be 0.7 eV lower to count, and one with a carrier trapped elsewhere 0.5 eV. Charges that weren't tried can be lower, as the film itself can trap further carriers. A bond is any contact within 0.45 Å of the covalent radii's sum that no third atom bridges at over 80°. Formation energies have the Fermi level at the method's own valence edge, and exchange atoms with bcc Nb and double hcp La. They leave out what the glass itself gained, where undoing the defect shows a gain. If the Nb held all the change, its formal valence would be the charge plus 3. An atom's spin or share is that in its Voronoi cell.", "charges_tried": ["+2", "+1", "0", "−1"], "site": "5 of 6", "place_angstrom": [0.71, 4.44, 2.29], "bonds_of_the_La_that_was_there_in_r2scan": "O at 2.37, O at 2.38, O at 2.38, O at 2.44, O at 2.67, O at 2.72, O at 2.76, O at 2.90 Å", "the_host_cells_atoms_by_number_of_bonds_in_r2scan": {"La": {"7": 4, "8": 13, "9": 3}, "O": {"2": 2, "3": 37, "4": 31}, "Si": {"4": 20}}, "structure_before_relaxing_made_from_the_r2scan_host": {"lattice_angstrom": [[11.786, 0.058, 0.11], [0.051, 11.281, -0.24], [0.107, -0.241, 11.636]], "positions_angstrom": {"La1": [4.78, 4.21, 3.66], "La2": [4.64, 8.33, 8.77], "La3": [4.33, 10.48, 3.99], "La4": [0.31, 7.92, 4.21], "La5": [5.18, 3.74, 9.41], "La6": [7.48, 11.22, 8.01], "La7": [5.59, -0.11, 11.48], "La8": [8.58, 6.7, 8.09], "La9": [9.68, 0.58, 11.57], "La10": [11.52, 8.8, 8.54], "La11": [2.45, 5.19, 6.98], "La12": [11.77, 4.0, 9.86], "La13": [10.41, 7.96, 0.88], "La14": [6.3, 6.34, 0.72], "La15": [2.99, 0.35, 8.51], "La16": [12.07, 11.17, 2.31], "La17": [8.87, 5.41, 3.88], "La18": [8.49, 3.2, 6.7], "La19": [7.99, 10.57, 2.6], "O20": [4.79, 10.36, 1.65], "O21": [6.49, 4.02, 1.76], "O22": [2.78, 7.4, 10.29], "O23": [6.23, 8.9, 3.96], "O24": [8.56, 5.87, 1.37], "O25": [8.06, 9.65, 6.59], "O26": [0.55, 6.13, 5.84], "O27": [2.44, 9.76, 0.33], "O28": [11.92, 0.78, 7.49], "O29": [6.97, 8.13, 9.32], "O30": [4.5, 5.45, 10.89], "O31": [4.48, 1.74, 5.13], "O32": [2.77, 1.44, 0.52], "O33": [9.53, 3.14, 4.54], "O34": [11.97, 8.89, 2.26], "O35": [10.41, 8.49, 6.34], "O36": [2.8, 3.29, 2.46], "O37": [3.59, 2.59, 7.53], "O38": [2.21, 9.66, 9.34], "O39": [0.2, 4.15, 7.41], "O40": [1.77, 1.69, 9.85], "O41": [11.02, 6.5, 8.27], "O42": [6.56, 6.21, 3.85], "O43": [0.2, 0.73, 0.2], "O44": [4.75, 5.94, 8.18], "O45": [3.5, 8.15, 1.96], "O46": [9.35, 1.18, 7.39], "O47": [9.44, 8.17, 9.94], "O48": [12.16, 8.43, 10.85], "O49": [7.64, 8.42, 0.37], "O50": [4.57, 5.13, 5.78], "O51": [6.71, 3.13, 4.75], "O52": [9.6, 1.11, 2.65], "O53": [2.24, 4.91, 9.64], "O54": [4.41, 5.82, 2.05], "O55": [9.76, 5.34, 6.28], "O56": [11.77, 2.39, 3.24], "O57": [9.77, 10.25, 0.97], "O58": [2.67, 7.62, 7.2], "O59": [8.24, 7.52, 5.2], "O60": [10.84, 5.45, 0.23], "O61": [4.05, 9.81, 6.74], "O62": [7.81, 10.37, 10.43], "O63": [10.66, 1.94, 9.59], "O64": [0.79, 3.28, 0.23], "O65": [5.9, 7.36, 6.23], "O66": [2.18, 6.11, 0.66], "O67": [10.77, 6.39, 3.15], "O68": [6.58, 1.52, 6.77], "O69": [6.47, 0.42, 4.32], "O70": [4.89, 1.89, 2.09], "O71": [7.13, 4.95, 10.31], "O72": [6.96, 5.07, 7.14], "O73": [2.68, 8.84, 4.7], "O74": [7.47, 2.58, 9.24], "O75": [2.68, 0.6, 3.01], "O76": [1.42, 9.88, 6.72], "O77": [2.5, 3.5, 5.28], "O78": [9.9, 3.74, 2.1], "O79": [10.26, 10.76, 8.91], "O80": [7.21, 1.38, 1.05], "O81": [5.1, -0.34, 9.29], "O82": [2.03, 6.26, 3.23], "O83": [5.51, 2.39, 11.3], "O84": [0.24, 10.82, 4.57], "O85": [9.04, 3.42, 11.34], "O86": [2.29, 0.83, 6.03], "O87": [9.29, 4.47, 8.9], "O88": [9.38, 9.58, 4.1], "O89": [4.91, 8.66, 11.22], "Si90": [6.12, 2.6, 1.15], "Si91": [6.63, 7.56, 4.73], "Si92": [2.94, 5.83, 10.77], "Si93": [0.93, 11.26, 5.9], "Si94": [3.02, 6.6, 2.03], "Si95": [10.56, 0.88, 8.4], "Si96": [10.17, 2.49, 3.23], "Si97": [5.58, 5.83, 6.78], "Si98": [6.15, 1.7, 5.23], "Si99": [3.16, 2.26, 5.98], "Si100": [2.76, 8.93, 6.3], "Si101": [3.22, 1.8, 2.07], "Si102": [3.91, 9.25, 0.87], "Si103": [1.92, 8.78, 10.65], "Si104": [1.44, 1.59, 11.42], "Si105": [9.08, 8.95, 5.56], "Si106": [8.24, 3.81, 9.94], "Si107": [8.0, 8.72, 10.49], "Si108": [11.24, 5.53, 6.93], "Si109": [9.53, 4.71, 0.82], "Nb110": [0.71, 4.44, 2.29]}}, "gap_in_hse06_ev": 5.53, "gap_in_r2scan_ev": 4.51, "levels": [{"charges": "+2/+1", "above_valence_edge_in_hse06_ev": 3.34, "below_conduction_edge_in_hse06_ev": 2.19, "above_valence_edge_in_r2scan_ev": 2.93}, {"charges": "+1/0", "above_valence_edge_in_hse06_ev": 4.09, "below_conduction_edge_in_hse06_ev": 1.44, "above_valence_edge_in_r2scan_ev": 3.56}, {"charges": "0/−1", "above_valence_edge_in_hse06_ev": 5.11, "below_conduction_edge_in_hse06_ev": 0.42, "above_valence_edge_in_r2scan_ev": 4.39}], "vertical_levels": [{"from_charge": "+2", "to_charge": "+1", "above_valence_edge_in_hse06_ev": 4.82, "below_conduction_edge_in_hse06_ev": 0.71}, {"from_charge": "+1", "to_charge": "+2", "above_valence_edge_in_hse06_ev": 1.95, "below_conduction_edge_in_hse06_ev": 3.58}, {"from_charge": "+1", "to_charge": "0", "above_valence_edge_in_hse06_ev": 5.48, "below_conduction_edge_in_hse06_ev": 0.05}, {"from_charge": "0", "to_charge": "+1", "above_valence_edge_in_hse06_ev": 2.18, "below_conduction_edge_in_hse06_ev": 3.35}, {"from_charge": "−1", "to_charge": "0", "above_valence_edge_in_hse06_ev": 3.57, "below_conduction_edge_in_hse06_ev": 1.96}], "u_by_charge_in_hse06_ev": {"+1": 0.75, "0": 1.02}, "states_in_hse06": [{"charge": "+2", "unpaired_electrons": 0, "lowest_of_the_charges_tried_at_fermi_levels": "below 3.34 eV", "formation_energy_in_r2scan_ev": -1.34, "correction_included_in_hse06_ev": 0.32, "bonds_of_the_added_Nb": "O at 1.79, O at 1.89, O at 1.93, O at 2.02, O at 2.17, O at 2.67 Å", "unpaired_electrons_tried_in_either_method": [0], "starts": {"HSE06": 1, "r²SCAN": 7}, "largest_force_ev_per_angstrom": 0.011, "relaxed_positions_of_atoms_that_moved_over_0.15_angstrom": {"La2": [4.5, 8.43, 8.81], "La4": [0.64, 7.46, 3.99], "La6": [7.49, 10.8, 7.85], "La8": [8.4, 6.61, 8.15], "La10": [11.39, 8.75, 8.24], "La11": [2.34, 5.32, 6.97], "La13": [10.3, 7.96, 0.59], "La16": [12.16, 10.94, 2.43], "La17": [8.46, 4.93, 3.82], "La18": [8.47, 3.03, 6.89], "La19": [8.13, 10.69, 2.8], "O20": [4.59, 10.29, 1.68], "O21": [6.7, 3.91, 2.06], "O24": [8.69, 5.88, 1.52], "O25": [8.84, 8.93, 7.11], "O26": [0.38, 5.81, 5.59], "O27": [2.22, 9.58, 0.43], "O28": [11.81, 1.09, 7.56], "O29": [6.87, 8.31, 9.19], "O30": [4.53, 5.54, 10.78], "O33": [9.52, 2.93, 4.53], "O34": [11.65, 8.7, 2.35], "O35": [10.91, 8.47, 5.64], "O37": [3.72, 2.66, 7.67], "O40": [1.67, 1.8, 10.02], "O41": [10.79, 6.56, 7.93], "O43": [0.24, 0.82, 0.46], "O44": [4.61, 6.16, 8.09], "O45": [3.55, 7.87, 1.78], "O46": [9.21, 0.97, 7.72], "O48": [12.06, 8.43, 10.65], "O49": [7.46, 8.37, 0.24], "O50": [4.47, 5.5, 5.67], "O51": [6.73, 3.18, 4.9], "O52": [10.03, 1.04, 2.66], "O54": [4.57, 5.54, 1.86], "O55": [9.55, 5.15, 6.18], "O56": [11.93, 2.85, 3.26], "O57": [9.64, 10.15, 1.0], "O58": [2.11, 7.75, 7.03], "O59": [8.46, 7.62, 4.81], "O60": [10.7, 5.39, -0.02], "O61": [3.86, 9.78, 6.75], "O63": [10.57, 1.94, 9.79], "O64": [0.89, 3.37, 0.53], "O65": [6.3, 7.31, 6.29], "O66": [2.21, 5.87, 0.54], "O67": [11.59, 5.55, 2.69], "O68": [6.71, 1.29, 6.71], "O69": [6.39, 0.51, 4.2], "O71": [7.23, 5.13, 10.23], "O72": [6.69, 4.89, 7.28], "O73": [2.47, 9.02, 4.64], "O74": [7.38, 2.73, 9.2], "O76": [1.27, 10.17, 6.71], "O77": [2.67, 3.6, 5.39], "O78": [9.79, 3.6, 2.05], "O79": [10.58, 10.72, 9.11], "O80": [7.26, 1.28, 1.24], "O82": [2.3, 5.76, 3.06], "O83": [5.71, 2.47, 11.44], "O84": [0.19, 11.46, 4.56], "O85": [8.84, 3.43, 11.42], "O86": [2.29, 1.03, 6.23], "O88": [9.02, 10.19, 4.75], "O89": [4.74, 8.84, 11.13], "Si90": [6.24, 2.58, 1.3], "Si91": [6.79, 7.59, 4.69], "Si93": [0.84, 11.61, 5.96], "Si94": [3.18, 6.3, 1.8], "Si95": [10.56, 0.86, 8.6], "Si99": [3.26, 2.36, 6.14], "Si100": [2.48, 9.1, 6.25], "Si104": [1.46, 1.62, 11.59], "Si105": [9.36, 8.86, 5.55], "Si108": [11.05, 5.42, 6.77], "Nb110": [1.01, 4.21, 2.26]}}, {"charge": "+1", "unpaired_electrons": 1, "carriers": "on or beside the defect", "lowest_of_the_charges_tried_at_fermi_levels": "above 3.34 eV and below 4.09 eV", "formation_energy_in_r2scan_ev": 1.6, "correction_included_in_hse06_ev": 0.05, "bonds_of_the_added_Nb": "O at 1.94, O at 1.98, O at 2.00, O at 2.12, O at 2.19, O at 2.66 Å", "atoms_with_most_spin": [{"atom": "Nb110", "spin": 0.8}], "other_minima": [{"uncorrected_energy_over_this_in_hse06_ev": 0.56, "unpaired_electrons": 1}], "unpaired_electrons_tried_in_either_method": [1], "starts": {"HSE06": 2, "r²SCAN": 10}, "largest_force_ev_per_angstrom": 0.017, "relaxed_positions_of_atoms_that_moved_over_0.15_angstrom": {"La2": [4.52, 8.41, 8.82], "La4": [0.66, 7.54, 4.0], "La6": [7.59, 10.86, 7.93], "La8": [8.43, 6.61, 8.2], "La10": [11.35, 8.83, 8.28], "La12": [11.89, 3.89, 9.84], "La13": [10.32, 8.01, 0.6], "La14": [6.45, 6.24, 0.7], "La16": [12.16, 11.06, 2.45], "La17": [9.1, 5.34, 3.82], "La19": [8.14, 10.65, 2.82], "O20": [4.56, 10.29, 1.67], "O24": [8.77, 5.92, 1.41], "O25": [8.86, 8.95, 7.14], "O26": [0.49, 5.98, 5.73], "O27": [2.19, 9.64, 0.39], "O28": [11.8, 1.01, 7.62], "O29": [6.89, 8.28, 9.23], "O30": [4.58, 5.58, 10.81], "O31": [4.48, 1.56, 5.3], "O34": [11.63, 8.8, 2.37], "O35": [10.96, 8.58, 5.72], "O37": [3.78, 2.66, 7.66], "O38": [2.34, 9.71, 9.4], "O40": [1.68, 1.75, 10.02], "O41": [10.84, 6.62, 8.05], "O42": [6.84, 6.17, 3.82], "O43": [0.19, 0.79, 0.42], "O44": [4.72, 6.15, 8.03], "O45": [3.34, 7.98, 1.89], "O46": [9.22, 1.15, 7.65], "O48": [12.06, 8.5, 10.63], "O49": [7.48, 8.37, 0.28], "O50": [4.57, 5.56, 5.58], "O51": [6.63, 3.05, 4.92], "O52": [9.93, 1.07, 2.68], "O53": [2.37, 4.85, 9.55], "O54": [4.59, 5.78, 2.0], "O56": [11.91, 2.76, 3.23], "O57": [9.6, 10.17, 0.99], "O58": [2.32, 7.75, 7.15], "O59": [8.59, 7.73, 4.77], "O60": [10.78, 5.4, -0.06], "O63": [10.59, 1.95, 9.81], "O64": [0.88, 3.32, 0.51], "O65": [6.42, 7.32, 6.22], "O66": [2.26, 5.87, 0.58], "O67": [11.4, 5.65, 2.96], "O68": [6.71, 1.18, 6.72], "O69": [6.37, 0.42, 4.18], "O71": [7.27, 5.14, 10.17], "O72": [6.79, 4.91, 7.2], "O73": [2.53, 8.98, 4.71], "O74": [7.37, 2.73, 9.16], "O76": [1.33, 10.15, 6.76], "O77": [2.81, 3.6, 5.37], "O78": [9.87, 3.63, 1.94], "O79": [10.3, 10.77, 9.05], "O82": [2.21, 5.84, 3.11], "O84": [0.21, 11.38, 4.61], "O85": [8.87, 3.46, 11.35], "O86": [2.23, 1.08, 6.3], "O88": [9.03, 10.3, 4.82], "O89": [4.71, 8.75, 11.18], "Si91": [6.92, 7.57, 4.63], "Si93": [0.85, 11.56, 6.01], "Si94": [3.13, 6.37, 1.9], "Si95": [10.5, 0.92, 8.59], "Si96": [10.3, 2.55, 3.16], "Si99": [3.29, 2.32, 6.14], "Si100": [2.56, 9.1, 6.32], "Si102": [3.71, 9.19, 0.87], "Si104": [1.44, 1.59, 11.6], "Si105": [9.41, 8.96, 5.59], "Nb110": [0.92, 4.29, 2.26]}}, {"charge": "0", "unpaired_electrons": 2, "carriers": "on or beside the defect", "lowest_of_the_charges_tried_at_fermi_levels": "above 4.09 eV and below 5.11 eV", "formation_energy_in_r2scan_ev": 5.16, "bonds_of_the_added_Nb": "O at 2.01, O at 2.05, O at 2.11, O at 2.15, O at 2.47, O at 2.52 Å", "atoms_with_most_spin": [{"atom": "Nb110", "spin": 1.6}], "unpaired_electrons_tried_in_either_method": [0, 2], "starts": {"HSE06": 1, "r²SCAN": 14}, "largest_force_ev_per_angstrom": 0.023, "relaxed_positions_of_atoms_that_moved_over_0.15_angstrom": {"La1": [5.02, 4.27, 3.64], "La4": [0.39, 8.07, 4.11], "La5": [5.26, 3.62, 9.36], "La7": [5.62, -0.34, 11.62], "La8": [8.43, 6.63, 8.21], "La10": [11.33, 8.91, 8.48], "La12": [11.66, 4.2, 9.81], "La13": [10.36, 8.22, 0.9], "La14": [6.26, 6.38, 0.56], "La16": [12.33, 11.38, 2.27], "La17": [9.05, 5.73, 3.83], "La18": [8.56, 3.25, 6.56], "La19": [8.28, 11.2, 2.82], "O20": [4.57, 10.21, 1.74], "O21": [6.33, 4.0, 1.58], "O23": [5.92, 8.75, 4.22], "O25": [8.34, 9.34, 7.14], "O26": [0.45, 6.25, 5.77], "O29": [6.87, 7.95, 9.5], "O30": [4.46, 5.33, 10.82], "O31": [4.49, 1.89, 5.18], "O32": [2.57, 1.46, 0.76], "O33": [9.71, 3.4, 4.43], "O34": [11.99, 9.23, 2.23], "O35": [10.62, 8.65, 6.1], "O36": [2.99, 3.41, 2.52], "O39": [0.08, 4.31, 7.38], "O40": [1.92, 1.68, 9.93], "O41": [10.87, 6.64, 8.21], "O42": [6.68, 6.14, 4.06], "O43": [0.11, 0.86, 0.15], "O45": [3.02, 8.06, 1.92], "O48": [12.1, 8.54, 10.76], "O51": [6.85, 2.98, 4.74], "O52": [9.89, 1.53, 2.49], "O54": [4.44, 5.98, 2.12], "O55": [9.64, 5.47, 6.28], "O56": [12.07, 2.72, 3.21], "O57": [9.59, 10.46, 1.06], "O59": [8.28, 7.78, 5.11], "O60": [10.66, 5.81, -0.05], "O63": [10.78, 2.07, 9.55], "O65": [6.15, 7.18, 6.46], "O66": [2.19, 5.83, 0.61], "O67": [10.46, 7.14, 3.03], "O69": [6.37, 0.34, 4.52], "O72": [6.82, 4.78, 7.3], "O74": [7.61, 2.37, 9.49], "O75": [2.73, 0.72, 3.2], "O77": [2.37, 3.45, 5.47], "O78": [10.36, 4.18, 2.05], "O79": [10.18, 10.93, 8.96], "O81": [5.12, -0.51, 9.43], "O82": [1.84, 5.96, 3.07], "O83": [5.4, 2.16, 11.24], "O84": [0.38, 10.94, 4.52], "O85": [9.2, 3.47, 11.4], "O86": [2.39, 0.79, 6.16], "O88": [9.08, 10.25, 4.63], "O89": [4.88, 8.37, 11.42], "Si91": [6.65, 7.53, 4.89], "Si94": [2.92, 6.45, 1.99], "Si96": [10.46, 2.88, 3.13], "Si97": [5.56, 5.69, 6.85], "Si102": [3.74, 9.1, 0.93], "Si105": [9.11, 9.1, 5.73], "Si108": [11.14, 5.69, 6.88], "Si109": [9.61, 4.92, 0.77], "Nb110": [1.09, 4.2, 2.09]}}, {"charge": "−1", "unpaired_electrons": 3, "carriers": "on or beside the defect", "lowest_of_the_charges_tried_at_fermi_levels": "above 5.11 eV", "formation_energy_in_r2scan_ev": 9.55, "correction_included_in_hse06_ev": 0.23, "bonds_of_the_added_Nb": "O at 2.16, O at 2.21, O at 2.22, O at 2.33, O at 2.36, O at 2.64 Å", "atoms_with_most_spin": [{"atom": "Nb110", "spin": 2.35}], "other_minima": [{"uncorrected_energy_over_this_in_hse06_ev": -0.26, "unpaired_electrons": 1, "carriers": "some trapped elsewhere in the film"}, {"uncorrected_energy_over_this_in_hse06_ev": -0.26, "unpaired_electrons": 3, "carriers": "some trapped elsewhere in the film"}, {"uncorrected_energy_over_this_in_hse06_ev": 0.0, "unpaired_electrons": 1, "carriers": "some trapped elsewhere in the film"}], "unpaired_electrons_tried_in_either_method": [1, 3], "starts": {"HSE06": 5, "r²SCAN": 19}, "largest_force_ev_per_angstrom": 0.017, "relaxed_positions_of_atoms_that_moved_over_0.15_angstrom": {"La4": [0.41, 8.0, 4.11], "La7": [5.65, -0.29, 11.57], "La8": [8.44, 6.69, 8.14], "La10": [11.38, 8.9, 8.5], "La12": [11.64, 4.18, 9.87], "La14": [6.26, 6.41, 0.56], "La15": [3.11, 0.23, 8.54], "La16": [12.24, 11.38, 2.3], "La17": [9.01, 5.63, 3.85], "La18": [8.58, 3.23, 6.57], "La19": [8.19, 10.84, 2.76], "O20": [4.61, 10.29, 1.66], "O21": [6.33, 4.03, 1.57], "O23": [6.07, 8.86, 4.13], "O25": [8.33, 9.28, 7.18], "O27": [2.47, 9.78, 0.13], "O29": [6.91, 7.97, 9.51], "O30": [4.45, 5.31, 10.84], "O32": [2.53, 1.46, 0.75], "O33": [9.8, 3.3, 4.57], "O34": [11.99, 9.15, 2.23], "O35": [10.61, 8.62, 6.17], "O36": [2.86, 3.44, 2.53], "O37": [3.72, 2.5, 7.62], "O38": [2.18, 9.54, 9.2], "O39": [0.1, 4.3, 7.42], "O40": [1.96, 1.49, 9.9], "O41": [10.87, 6.63, 8.25], "O42": [6.65, 6.2, 3.98], "O45": [3.13, 8.15, 1.95], "O52": [9.78, 1.25, 2.74], "O54": [4.41, 5.99, 2.09], "O56": [11.91, 2.66, 2.91], "O57": [9.67, 10.37, 0.99], "O58": [2.8, 7.54, 7.16], "O59": [8.27, 7.71, 5.19], "O60": [10.91, 5.5, 0.39], "O63": [10.79, 2.04, 9.54], "O64": [0.63, 3.23, 0.03], "O65": [6.03, 7.25, 6.38], "O67": [10.34, 7.16, 3.13], "O72": [6.9, 4.89, 7.19], "O74": [7.52, 2.47, 9.35], "O75": [2.7, 0.73, 3.18], "O77": [2.4, 3.42, 5.48], "O78": [9.65, 3.83, 2.13], "O79": [10.2, 10.89, 8.98], "O81": [5.17, -0.53, 9.37], "O82": [1.84, 6.16, 3.13], "O83": [5.41, 2.17, 11.24], "O84": [0.36, 10.89, 4.53], "O85": [9.16, 3.51, 11.28], "O86": [2.39, 0.77, 6.14], "O88": [9.04, 10.18, 4.67], "O89": [4.91, 8.39, 11.38], "Si96": [10.34, 2.71, 3.17], "Si101": [3.16, 1.9, 2.18], "Si102": [3.79, 9.15, 0.88], "Si105": [9.11, 9.04, 5.77], "Si108": [11.17, 5.68, 6.92], "Nb110": [1.0, 4.39, 1.81]}}]}